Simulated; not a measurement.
{"formula": "MgInVO4", "space_group": "P4_122", "property": "orbital make-up of the electronic states", "method": {"name": "r²SCAN+U (U = 1 eV on V), with Löwdin's projections of the states", "program": "our DFT code", "known_error": "In our tests on eleven compounds of Cr to Ni, VASP's U, which acts on other orbitals than our DFT code's, gave the d states 1 to 9 points more of the valence edge, in one made the lowest empty state another band's, and moved the d states' centre up by up to 0.4 eV and the anion's p down by up to 0.6 in the five where those were compared, while another choice of orbitals often changes a share by 10 to 60% of itself."}, "notes": ["Our DFT code projects the states on free atoms' orbitals, made orthogonal by Löwdin's method, and our own script averages over energy, so counts and shares are approximate.", "A shell's centre is the mean energy of the middle 80% of its filled states, over all its element's atoms, and its marks are the means around their 10% and 90% points. Its count includes its share of the bonds, so a formally empty shell has one too.", "What a shell has below the lowest energy that is counted, as in the 2s bands of N, O and F, is left out, so its count can be short.", "Energies are from the valence-band top, and states are counted down to −12 eV, or −17 for In 5s. A shell may have gaps between its marks, so its centre is a mean and needn't be a level. Weight in a distant band can pull a mark far out, and the centre too.", "The U lowers the filled states of the shell that it acts on and raises the empty ones, so these figures depend on its size.", "The shares of the highest filled and the lowest empty state are means over any states that are degenerate with them. Those within 0.3 eV can differ, since a flatter band nearby can outweigh that state.", "The rest of the states lies in shells that aren't named, such as most elements' outer s, or in no orbital, as between the atoms. At the lowest empty state it is so large that the named shells are a poor description. Most metals' empty p shells aren't projected on, so their neighbours' counts and shares take in part of that weight.", "These states are calculated without spin–orbit coupling, which would split In 5p.", "The remaining notes are on the crystal's structure and ground state.", "In our tests on oxides, the gap in r²SCAN with a U missed measured ones by 0.5 eV on average, and was about as often too wide as too narrow.", "r²SCAN+U can choose the wrong magnetic order, or give one to a crystal that really has none."], "caution": "The crystal's structure or ground state is in some doubt; see the notes after the results.", "values": {"filled_shells": {"In 5s": {"electrons_per_atom": 0.6, "centre_eV": -6.43, "lower_mark_eV": -7.3, "upper_mark_eV": -3.4}, "In 5p": {"electrons_per_atom": 0.8, "centre_eV": -4.88, "lower_mark_eV": -6.2, "upper_mark_eV": -3.0}, "V 3d": {"electrons_per_atom": 3.1, "centre_eV": -2.12, "lower_mark_eV": -5.6, "upper_mark_eV": -0.1}, "O 2p": {"electrons_per_atom": 5.1, "centre_eV": -3.94, "lower_mark_eV": -5.9, "upper_mark_eV": -2.6}}, "shares_within_0.3_eV_of_the_valence_band_top_percent": {"V 3d": 78, "O 2p": 18, "In 5p": 1, "In 5s": 1, "the rest": 2}, "shares_within_0.3_eV_of_the_conduction_band_bottom_percent": {"V 3d": 34, "In 5s": 23, "O 2p": 15, "In 5p": 1, "the rest": 26}, "shares_of_the_highest_filled_state_percent": {"V 3d": 76, "O 2p": 20, "In 5p": 1, "the rest": 2}, "shares_of_the_lowest_empty_state_percent": {"In 5s": 30, "V 3d": 16, "O 2p": 14, "the rest": 40}}, "structure": {"cell": {"a": 6.079, "c": 8.731}, "sites": [["Mg", "4a", 0, 0.2499, 0], ["In", "4c", 0.2484, 0.2484, 0.375], ["V", "4b", 0.5, 0.2506, 0], ["O", "8d", 0.0281, 0.2583, 0.7604], ["O", "8d", 0.2572, 0.4765, 0.987]], "relaxed_in": "r²SCAN+U (U = 1 eV on V)", "starting_structure": "a calculated one from the Open Quantum Materials Database"}, "ground_state": {"method": "r²SCAN+U", "program": "our DFT code", "energy_above_hull_meV_per_atom": 21, "magnetic_order": "antiferromagnetic"}, "notes_on_the_results": {"notes": ["The remaining notes are on the crystal's structure and ground state.", "The electrons with a U may settle in several states, and this is the lowest that a search found in this cell."]}, "run_times": {"this_property": ["Our DFT code, r²SCAN+U single point with density of states (28 atoms, 48 k-points, 567-point k-mesh for the density of states, spin-polarised): 2.4 min on 16 vCPUs (AMD EPYC)."]}}